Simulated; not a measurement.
{"formula": "Rb3Sc3PaS8", "space_group": "R-3m", "property": "magnetic ground state among collinear orders", "method": {"name": "r²SCAN+rVV10", "program": "dft", "known_error": "On compounds of Ce, Yb and the actinides in our tests, it told rightly whether a magnet has a net moment or is an antiferromagnet in 29 of 41, and gave moments to 30 of 43 that have no magnetic order. Its competing phases and elements may have used any of our builds. Put on one zero, their energies agreed within 0.13 meV per atom in nine of ten, but about one magnetic run in fifty ended in another state."}, "notes": ["The moments are spins alone, and a site's is that within a sphere whose radius is about 0.4 of its atom's shortest bond.", "The values with spin–orbit coupling rest on a further run, with no atom moved and the spins started along c. All the others leave it out.", "Few compounds of Pa have been made, so a missing competing phase is likelier than usual.", "A partly filled 5f shell has several states in r²SCAN, and a calculation can end in one that is up to 0.1 eV per atom above the lowest, with another gap and another ranking of the magnetic orders.", "The moments on protactinium are the spins alone, without the orbital moment, which opposes the spin and is usually as large or larger. The real moments on protactinium, and their order, may be quite different, or they may vanish.", "r²SCAN puts the filled 5f levels of protactinium too high and the empty ones too low, so the real gap may be much wider than r²SCAN's.", "With spin–orbit coupling a gap in r²SCAN+rVV10 is usually too narrow, so it needn't be nearer the real one than the gap without."], "caution": "Some of these results are doubtful; see the notes after them.", "structure": {"cell": {"a": 7.701, "c": 22.998}, "sites": [["Rb", "9d", 0.5, 0, 0.5], ["Sc", "9e", 0.5, 0, 0], ["Pa", "3a", 0, 0, 0], ["S", "6c", 0, 0, 0.2728], ["S", "18h", 0.1603, 0.8397, 0.6042]], "relaxed_in": "r²SCAN+rVV10", "starting_structure": "a calculated one from the Alexandria database"}, "values": {"magnetic_order": "ferromagnetic", "kind_of_order_is_decided_in_this_method": false, "net_moment_μB_per_formula_unit": 1.0, "magnetisation_T": 0.03, "site_moments_μB": {"Pa": 0.86}, "with_spin_orbit": {"sizes_of_spin_moments_μB": {"Pa": 0.75}, "net_spin_moment_μB_per_formula_unit": 0.92}, "without_it_on_the_same_k_points": {"sizes_of_spin_moments_μB": {"Pa": 0.86}, "net_spin_moment_μB_per_formula_unit": 1.0}, "list_of_orders": [{"order": "spins opposed in 2/3 of the Pa–Pa pairs at 7.70 Å and 1/3 at 8.86 Å", "energy_meV_per_magnetic_atom": -0.3}, {"order": "spins opposed in 2/3 of the Pa–Pa pairs at 7.70 Å and 2/3 at 8.86 Å", "energy_meV_per_magnetic_atom": -0.3}, {"order": "spins opposed in none of the Pa–Pa pairs at 7.70 Å and all at 8.86 Å", "energy_meV_per_magnetic_atom": -0.1}, {"order": "parallel spins", "energy_meV_per_magnetic_atom": 0}]}, "ground_state": {"method": "r²SCAN+rVV10", "program": "dft", "energy_above_hull_meV_per_atom": 13}, "notes_on_the_results": {"notes": ["By their coarse meshes of k-points, the list's energies can be several meV off.", "The magnetic order is undecided, since the lowest states are too close to rank with confidence. One of them has opposed spins and no net moment, and the values are for another. The spins lie 7.7 Å or more apart and hardly couple, so they would be paramagnetic at all but the lowest temperatures.", "No state is clearly lower than this one, of those found from five collinear starts. The list's distances and energies, per Pa, are from rougher runs with fewer k-points, on the structure relaxed from parallel spins. With the full k-points, and relaxed only where that promised a gain, the best other state lies 0.2 meV per Pa lower. That is so slight that parallel spins are shown by convention. The list leaves out the state without moments, which lies at +344."]}}